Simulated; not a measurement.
{"formula": "LiSrEuPoO6", "space_group": "Pc", "property": "magnetic ordering temperature, exchange couplings and magnons", "method": {"name": "r²SCAN+U (U = 5.4 eV on Eu) linear response, with a classical Monte Carlo", "program": "The DFT code and UppASD 6.0.2", "known_error": "Our tests had too few crystals with such spins to give its error."}, "notes": ["These values belong to the calculated collinear order, which may well not be the real one, and another order would have others.", "The spins are turned slightly, with all the electrons free to relax, and the energy is mapped on E = −Σ J e·e over pairs of unit vectors, so a positive J favours parallel spins.", "The response is on a k-mesh of 80 points, with 212 empty bands and a smearing of 0.05 eV.", "The Curie–Weiss temperature is much rougher than an ordering temperature, and can have the wrong sign where couplings compete.", "With the same couplings, quantum spins S would have mean-field and Curie–Weiss temperatures (S + 1)/S times as large as these classical ones.", "The model leaves out the spins' dipolar energy, which matters where they order at a few kelvin.", "With a U the couplings and magnons may still be too strong. Classical spins order too low, which can hide that in the temperature.", "The values leave out spin–orbit coupling.", "The remaining notes are on the crystal's structure and ground state.", "Nearly all the compounds of Po from which the hull is built are copies of like elements' compounds, so a missing competing phase is likelier than usual.", "r²SCAN puts Eu's filled 4f levels too high, which narrows the gap of a compound of divalent Eu or closes it, and its volume can be 5% too small. It also binds trivalent Eu too weakly, by about 0.6 eV for each Eu atom beyond its usual error, in our test against measurement.", "Beside the open 4f shell of trivalent Ce, Eu or Yb, the gap in r²SCAN usually opens at the 4f levels, and was 4 to 8 times too narrow in our tests on five oxides.", "r²SCAN can choose the wrong magnetic order, or give one to a crystal that really has none."], "caution": "Some of these results are doubtful; see the notes after them.", "values": {"curie_temperature_K": null}, "structure": {"cell": {"a": 5.653, "b": 5.883, "c": 9.708, "beta": 124.91}, "sites": [["Li", "2a", 0, 0.2384, 0], ["Sr", "2a", 0.241, 0.2064, 0.7521], ["Eu", "2a", 0.766, 0.3158, 0.2581], ["Po", "2a", 0.4988, 0.2408, 0.5], ["O", "2a", 0.1434, 0.0657, 0.4462], ["O", "2a", 0.2483, 0.4792, 0.9489], ["O", "2a", 0.3712, 0.2124, 0.2556], ["O", "2a", 0.6705, 0.2915, 0.7472], ["O", "2a", 0.7239, 0.0573, 0.0561], ["O", "2a", 0.8229, 0.4398, 0.5334]], "relaxed_in": "r²SCAN", "starting_structure": "a guess, made by putting other elements into another crystal's structure, with its cell estimated from like compounds, by learned potentials and a fit to DFT's volumes"}, "ground_state": {"method": "r²SCAN", "program": "dft", "energy_above_hull_meV_per_atom": 48, "magnetic_order": "ferromagnetic", "kind_of_order_is_decided_in_this_method": false}, "notes_on_the_results": {"notes": ["None of the figures below is given as a value, since its Eu has the moment of the trivalent ion, whose real orbital moment cancels its spin, so that the real crystal may lack the model's spins on Eu.", "In this calculation it is an insulator. Its spins are Eu 6.00 μB, with what they induce around them.", "The chief couplings in meV, each with the first atom's number of such neighbours: Eu–Eu −0.05 (2 at 5.32 Å), −0.06 (2 at 5.37 Å), +0.03 (2 at 5.65 Å), +0.02 (2 at 6.11 Å).", "All of one atom's couplings add up to: Eu −0.10 meV. The model fades them out between 7 and 14 Å, and each sum is of the faded ones, though the chief couplings are given whole. Couplings that aren't listed change these sums markedly.", "Cooled in UppASD, the model ends in another collinear order, 0.20 meV per spin below this order. In that state the Eu–Eu pairs at 5.32 Å that are parallel in this order have a mean cosine of −1.00, and the Eu–Eu pairs at 5.37 Å that are parallel in this order have a mean cosine of −1.00.", "In a classical Monte Carlo (UppASD) the cooled state orders at 0.82 K, against 1.2 K in mean field. That state isn't the collinear order that was calculated. Couplings from small turns may not hold so far from the calculated order, so they suggest only that turning some spins would lower it. The Curie–Weiss temperature is −0.38 K for these classical spins.", "In our tests this response put near neighbours' couplings up to about 4 meV too far in favour of the order that it started from. With couplings as weak as these, that can decide whether the order is stable, and raise its temperature and its magnons' energies and speeds.", "The remaining notes are on the crystal's structure and ground state.", "Its Eu has a moment of about 6 μB, which marks it as trivalent, or nearly so. The real trivalent ion has no moment in its ground state, since its orbital moment, which is left out here, cancels its spin. r²SCAN also puts its one empty majority-spin 4f level at or just above the Fermi level, which closes any real gap or makes it far too narrow.", "The magnetic order is undecided, since the lowest states are too close to rank with confidence.", "The gap depends on the order: in r²SCAN and on the same k-points, another state, with opposed spins and no net moment, has a gap that is 0.06 eV wider."]}, "run_times": {"this_property": ["r²SCAN+U single point (20 atoms, 60 k-points, spin-polarised, light settings): 61 s on 16 vCPUs (Intel Xeon).", "r²SCAN+U single point with exchange couplings (20 atoms, 80 k-points, spin-polarised): 7.8 min on 16 vCPUs (Intel Xeon).", "UppASD, classical Heisenberg Monte Carlo temperature scan with the model's ground state (2 spins and 82 couplings per cell, supercells of some thousands of spins): 39 s on 16 vCPUs (AMD EPYC).", "Together these used 2.5 vCPU-hours."]}}